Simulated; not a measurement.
{"formula": "Mg8Pd2Si", "space_group": "C2/m", "property": "optical response and colour of a metal", "method": {"name": "r²SCAN", "program": "dft", "known_error": "In our tests on 21 metals, its reflectance near 633 nm missed the measured one by 4 percentage points in the median, but by 19 to 28 in copper, TiN and AuAl₂, and in an earlier test by 38 in VN."}, "notes": ["The spectrum is that of independent particles, without local fields or spin–orbit coupling. The free electrons' damping isn't calculated, but taken as 0.1 eV. The transitions between bands are smeared by 0.1 eV, and their lifetimes, which would smooth peaks and dips, are left out.", "A reflectance is a flat surface's at normal incidence, and the colour is that of its mirror reflection in daylight. They and ε are means over polarisations. The film is free-standing and has that mean ε, and the sunlight is AM1.5G. The sphere is far smaller than the wavelength, and a value for a range is a mean over photon energy.", "The lowest plasmon is taken as the first energy at which ε₁ rises through zero with an ε₂ under 2, or under 5 if that zero is sharp. The strongest peak of energy loss can lie far higher. Over 8 eV ε₁ often grazes zero, so the plasmon can be many eV wide, and another zero could have counted. Its energy hasn't been tested against measurement."], "values": {"unscreened_plasma_energy_of_free_electrons_eV": 5.14, "least_unscreened_plasma_energy_over_polarisations_eV": 4.53, "polarisation_of_plasmon_and_onset": "in the direction in which the crystal conducts best", "lowest_plasmon_eV": 12.33, "interband_onset_eV": null, "reflectance_percent": {"450 nm": 70, "550 nm": 69, "633 nm": 68, "650 nm": 68}, "permittivity_at_633_nm": {"ε1": -13, "ε2": 24}, "interband_ε2": {"0.5 eV": 68, "0.75 eV": 49, "1 eV": 42, "1.25 eV": 34, "1.5 eV": 27, "2 eV": 23, "3 eV": 8.6, "5 eV": 3.5}, "plasmonic_quality_−ε1/ε2_at_633_nm": 0.55, "colour_CIELAB": {"L*": 87, "a*": -1, "b*": 0, "C*": 1}, "sunlight_absorbed_by_an_opaque_piece_percent": 29, "daylight_through_a_10_nm_film_percent": 20, "width_of_hyperbolic_range_eV": 0.0, "absorption_of_a_small_sphere_in_water_um2_per_um3": {"400 to 700 nm": 14, "700 to 1350 nm": 4.1}, "mean_interband_ε2_from_800_to_2500_nm": 42}, "structure": {"cell": {"a": 15.774, "b": 4.472, "c": 6.482, "beta": 112.6}, "sites": [["Mg", "4i", 0.1047, 0, 0.4456], ["Mg", "4i", 0.1701, 0, 0.9439], ["Mg", "4i", 0.3022, 0, 0.7122], ["Mg", "4i", 0.4766, 0, 0.2361], ["Pd", "4i", 0.3244, 0, 0.3223], ["Si", "2a", 0, 0, 0]], "relaxed_in": "r²SCAN", "starting_structure": "a calculated one from the Alexandria database"}, "ground_state": {"method": "r²SCAN", "program": "dft", "energy_above_hull_meV_per_atom": 53, "magnetic_order": "none"}, "notes_on_the_results": {"notes": ["The free electrons' plasma energy is 5.14 eV (5.8 along b, 5.0 at 35° from a and 4.5 at 12° from c). The plasmon is given for light polarised in the direction in which the crystal conducts best. With the transitions between bands, the lowest plasmon lies at 12.33 eV, where that polarisation's ε₁ rises through zero and ε₂, with the free electrons' part, is 0.55.", "For light polarised in the direction in which the crystal conducts best, the ε₂ of the transitions between bands is already over 1 at 0.3 eV, the lowest energy that is looked at, so no onset is given. A clear window, in which it stays under 1 just above the plasmon, is looked for only where the plasmon lies under 5 eV.", "At 633 nm, depending on the polarisation, the reflectance runs from 65 to 73%, a contrast of 7 points by the unrounded values.", "The absorption of a small sphere of it in water has no strong, clear peak between 0.5 and 5 eV, but rises to 150 μm² per μm³ by 5 eV. The sphere's plasmon needs ε₁ near −3.5 and a small ε₂."]}, "run_times": {"this_property": ["r²SCAN single point with independent-particle optics (11 atoms, 320 k-points, 80-point k-mesh for the optics, 134 bands, k·p interpolation between the k-points): 38 s on 16 vCPUs (AMD EPYC)."]}}